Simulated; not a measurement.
{"formula": "RbNi2Se3", "space_group": "R-3m", "property": "Bader charges", "method": {"name": "r²SCAN, with Bader's analysis of the density", "program": "our DFT code", "known_error": "In our tests on over 100 crystals, our DFT code's and VASP's mean charges of an element differed by 0.01 e in the median, and by about 0.3 e at most, in perchlorates, where our DFT code's match a calculation with all the electrons."}, "notes": ["Sites are numbered by element in the order of the structure's list, and are given only where an element's atoms differ by 0.05 e or more.", "A Bader charge is not an oxidation state: in a salt it's usually smaller, and in an alloy it also counts how the atoms share the space.", "Our own script averages the atoms' charges, and gives any maximum of the density on a bond between two like atoms of a non-metal or metalloid to those atoms."], "values": {"mean_charges_e": {"Rb": 0.81, "Ni": 0.39, "Se": -0.53}, "charges_of_unlike_sites_e": {"Ni1": 0.52, "Ni2": 0.35}, "mean_basin_volumes_Å3": {"Rb": 28.9, "Ni": 13.3, "Se": 29.7}}, "structure": {"cell": {"a": 6.986, "c": 20.588}, "sites": [["Rb", "6c", 0, 0, 0.1986], ["Ni", "3a", 0, 0, 0], ["Ni", "9e", 0.5, 0, 0], ["Se", "18h", 0.1619, 0.8381, 0.6088]], "relaxed_in": "r²SCAN", "starting_structure": "a calculated one, made by putting other elements into a structure from the Materials Project or the Crystallography Open Database and relaxing it with the learned potential PET-OMat"}, "ground_state": {"method": "r²SCAN", "program": "our DFT code", "energy_above_hull_meV_per_atom": 2, "magnetic_order": "none"}, "notes_on_the_results": {"notes": ["The remaining notes are on the crystal's structure and ground state.", "At its size, the gap in r²SCAN is typically 20 to 40% too narrow, by our tests, and can be under half the real one."]}, "run_times": {"this_property": ["Our DFT code, r²SCAN single point with Bader charges (12 atoms, 162 k-points): 22 s on 4 vCPUs (AMD EPYC)."]}}